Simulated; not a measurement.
{"reaction": "[Zn(OEt)2]2 → 2 Zn(OEt)2", "what": "Splitting the dimer of diethoxozinc, in the gas", "ligands": {"OEt": "ethoxo"}, "about": "Each species is calculated as one uncharged molecule in vacuum, in its lowest form found, whatever its form in a real solid, liquid or vapour. Molecules are chosen to fill series, and some have never been made.", "series": ["Splitting the dimer of M(OEt)2, in the gas", "Splitting the dimer of Zn(OEt)Z, in the gas", "Splitting the dimer of ZnZ2, in the gas"], "method": {"program": "The DFT code, in Gaussian basis sets, with all electrons and scalar relativity (X2C).", "structures": "Shapes, conformers and spins were searched with the learned potential OrbMol-v2. The lowest few of each spin were then relaxed in PBE0-D3(BJ), which also gave the harmonic vibrations. That used x2c-TZVPPall on C and H, and the energies' basis on other atoms.", "energies": "Single points on those structures, each with a search for lower electronic states, in x2c-TZVPPall (quadruple zeta from K on) with added diffuse functions, and with no counterpoise correction. Open shells are unrestricted, and so is a singlet where that lowers it. Each species has the spin that is lowest in ωB97M-V, which is the main method. ωB97M(2) is a double hybrid.", "CCSD(T)": "On restricted Hartree–Fock orbitals, in x2c-TZVPPall, plus MP2's change on going to x2c-QZVPPall with added diffuse functions. Hf to Hg instead have cc-pwCVTZ-PP and cc-pwCVQZ-PP, with core potentials. The valence is correlated, with any shells just under it, and the rest is frozen. It isn't extrapolated to a complete basis.", "thermal_terms": "An ideal gas at 1 bar, of rigid rotors with PBE0-D3(BJ)'s unscaled harmonic vibrations. The entropy of modes under about 100 cm⁻¹ is damped by Grimme's formula. Only one conformer counts, so entropies and free energies of floppy molecules are rough. All the methods share these terms, and the spin–orbit shift.", "charges_and_bond_orders": "Intrinsic charges and spin populations come from the DFT code's own form of intrinsic atomic orbitals, and bond orders are Wiberg–Mayer indices in similar orbitals.", "spin_orbit_coupling": "Only degenerate radicals' first-order lowering is counted, from their PBE0 orbitals, or for a free atom from the DFT code's built-in PBE atom."}, "check_against_measurements": "This reaction counts as unchecked, as the check had too few cases like it. On 20 measured enthalpies of splitting dimers (halides of Li, Na, K, Al, Ga, In, Sn and Fe, and Al2Me6), ωB97M-V is off by a mean of 5 kJ/mol (3.1%), and passes the marks that were set beforehand.", "check_of_the_search": "Of 139 random reactions that were searched again, with 2.5 times the effort and other random starts, 0 of 263 species and 2 of 32 saddles came out over 4 kJ/mol lower. The largest fall in a barrier was 41 kJ/mol (13%). The reaction enthalpies moved by a mean of 0.1 kJ/mol (0.04%). That leaves out 1 whose repeat hadn't ended.", "products_less_reactants": {"enthalpy_at_298_K_kJ_per_mol": {"ωB97M-V": 172.0, "PBE0-D3(BJ)": 165.0, "r²SCAN-D4": 163.3, "ωB97M(2)": 173.1, "CCSD(T)": 190.1}, "agreement": "The 5 values agree on its sign. They span 27 kJ/mol, or 16% of ωB97M-V's.", "its_parts_kJ_per_mol": {"ωB97M-V electronic energy": 177.9, "spin–orbit shift": 0.0, "PBE0-D3(BJ) zero-point energy": -5.0, "heating to 298 K": -1.0}, "PBE0-D3(BJ)_entropy_at_298_K_J_per_mol_K": 191, "ωB97M-V_Gibbs_energy_at_1_bar_kJ_per_mol": {"298 K": 115, "500 K": 74, "700 K": 35}, "D3(BJ)_dispersion's_part_of_PBE0's_value_kJ_per_mol": 19.5}, "ceilings_on_the_rate": {"method": "A rough ceiling, as no path was searched: the equilibrium constant, times the rate at which the two products would rejoin if every collision of hard spheres 5 Å across did so, and at most kT/h. A barrier to rejoining, a change of spin or the need to line up makes the real rate lower, perhaps by powers of ten. It's the forward rate alone, in the high-pressure limit, so a small molecule at a reactor's pressure can be far slower, and a surface far faster. The rates aren't checked against measurements, and an error of 10 kJ/mol changes one 8-fold at 300 °C. The methods share their entropies, whose error can be tenfold too, and isn't in the spread.", "200 °C": {"log10_of_the_rate_per_s": {"ωB97M-V": 0.5, "PBE0-D3(BJ)": 1.3, "r²SCAN-D4": 1.5, "ωB97M(2)": 0.4, "CCSD(T)": -1.5}, "spread_across_methods_in_powers_of_ten": 3.0, "in_ωB97M-V": {"set_by": "the products' parting", "ΔH_kJ_per_mol": 169, "log10_of_the_prefactor_of_exp(−ΔH/RT)_per_s": 19.2}}, "300 °C": {"log10_of_the_rate_per_s": {"ωB97M-V": 3.8, "PBE0-D3(BJ)": 4.5, "r²SCAN-D4": 4.6, "ωB97M(2)": 3.7, "CCSD(T)": 2.2}, "spread_across_methods_in_powers_of_ten": 2.4, "in_ωB97M-V": {"set_by": "the products' parting", "ΔH_kJ_per_mol": 167, "log10_of_the_prefactor_of_exp(−ΔH/RT)_per_s": 19.1}}, "400 °C": {"log10_of_the_rate_per_s": {"ωB97M-V": 6.2, "PBE0-D3(BJ)": 6.7, "r²SCAN-D4": 6.8, "ωB97M(2)": 6.1, "CCSD(T)": 4.8}, "spread_across_methods_in_powers_of_ten": 2.1, "in_ωB97M-V": {"set_by": "the products' parting", "ΔH_kJ_per_mol": 166, "log10_of_the_prefactor_of_exp(−ΔH/RT)_per_s": 19.0}}}, "species": [{"species": "[Zn(OEt)2]2", "name": "diethoxozinc dimer", "formula": "C8H20O4Zn2", "spin": "singlet", "starts_relaxed": {"by the learned potential": 72, "by DFT, until clearly higher": 2}, "in_PBE0-D3(BJ)": {"bonds_to_the_centre": [{"ligand": "OEt", "count": 1, "binds": "bridging", "distances_Å": {"Zn–O": [1.932, 1.933]}, "sum_of_those_bonds'_orders": 0.47, "ligand's_intrinsic_charge_e": -0.74}, {"ligand": "OEt", "count": 2, "distances_Å": {"Zn–O": 1.79}, "bond_order": 0.46, "relaxed_force_constant_N_per_m": 318, "ligand's_intrinsic_charge_e": -0.73}, {"ligand": "OEt", "count": 1, "binds": "bridging", "distances_Å": {"Zn–O": [1.918, 1.921]}, "sum_of_those_bonds'_orders": 0.49, "ligand's_intrinsic_charge_e": -0.74}], "angles_degrees": {"O–Zn–O": [82, 134, 144]}, "distance_between_the_centres_Å": 2.909, "bond_order_between_the_centres": 0.0, "centre's_charge_e": {"intrinsic": 1.47, "Bader": 1.29}, "dipole_moment_D": 1.58, "highest_filled_level_eV": -6.95, "orbital_gap_eV": 6.2, "zero_point_energy_kJ_per_mol": 738.0, "entropy_at_298_K_J_per_mol_K": 645, "strongest_harmonic_infrared_bands_[cm⁻¹,km/mol]": [[614, 224], [1107, 177], [1136, 255], [1157, 315], [3013, 184]], "atoms_Å": "Zn 0.000 0.000 0.000; C -2.377 0.141 -2.476; C -2.178 1.356 -1.602; O -1.603 1.016 -0.361; H -2.814 0.422 -3.437; H -3.042 -0.578 -1.994; H -1.423 -0.354 -2.675; H -3.138 1.853 -1.426; H -1.534 2.084 -2.111; C 1.716 0.711 -2.635; C 1.648 -0.720 -2.138; O 1.393 -0.820 -0.768; H 2.478 1.269 -2.085; H 0.755 1.219 -2.493; H 1.957 0.754 -3.700; H 2.609 -1.212 -2.334; H 0.897 -1.270 -2.727; Zn -2.266 1.106 1.452; C -0.574 0.550 4.194; C -0.135 -0.311 3.035; O -0.607 0.213 1.810; H -0.229 0.127 5.140; H -1.664 0.625 4.235; H -0.165 1.558 4.102; H -0.509 -1.334 3.163; H 0.957 -0.369 2.996; C -5.434 1.019 0.899; C -4.858 2.077 1.820; O -3.655 1.693 2.418; H -5.583 0.082 1.441; H -4.756 0.822 0.061; H -6.394 1.332 0.480; H -5.578 2.279 2.624; H -4.747 3.020 1.262"}}, {"species": "Zn(OEt)2", "name": "diethoxozinc", "formula": "C4H10O2Zn", "spin": "singlet", "starts_relaxed": {"by the learned potential": 36, "by DFT, until clearly higher": 3}, "in_PBE0-D3(BJ)": {"bonds_to_the_centre": [{"ligand": "OEt", "count": 2, "distances_Å": {"Zn–O": 1.757}, "bond_order": 0.48, "relaxed_force_constant_N_per_m": 357, "ligand's_intrinsic_charge_e": -0.71}], "angles_degrees": {"O–Zn–O": [174]}, "centre's_charge_e": {"intrinsic": 1.42, "Bader": 1.22}, "dipole_moment_D": 1.78, "highest_filled_level_eV": -7.35, "orbital_gap_eV": 6.69, "zero_point_energy_kJ_per_mol": 366.5, "entropy_at_298_K_J_per_mol_K": 418, "strongest_harmonic_infrared_bands_[cm⁻¹,km/mol]": [[1161, 296], [1173, 72], [2989, 187], [3031, 80], [3093, 90]], "atoms_Å": "Zn 0.000 0.000 0.000; C 2.891 -0.683 -0.838; C 2.321 -1.507 0.297; O 0.924 -1.439 0.401; H 2.454 -0.987 -1.793; H 2.685 0.383 -0.688; H 3.975 -0.797 -0.907; H 2.787 -1.196 1.243; H 2.586 -2.561 0.147; C -0.637 1.438 -2.656; C -1.550 1.766 -1.493; O -1.026 1.405 -0.243; H -0.476 0.356 -2.733; H -1.066 1.770 -3.605; H 0.335 1.923 -2.533; H -2.524 1.283 -1.649; H -1.734 2.847 -1.471"}}], "notes_on_the_results": {"remarks": ["The dimer is bridged by 2 OEt."]}, "run_times": ["search over shapes, conformers and spins, with the learned potential OrbMol-v2, 2 runs (17 to 34 atoms): 85 to 1,031 s each on 4 vCPUs (AMD EPYC).", "PBE0-D3(BJ) relaxations and vibrations, in the DFT code (34 atoms): 797 s on 16 vCPUs (AMD EPYC).", "single points in four functionals, with PBE0's charges and bond orders, in the DFT code (34 atoms): 206 s on 16 vCPUs (AMD EPYC).", "PBE0-D3(BJ) relaxations and vibrations, in the DFT code (17 atoms): 247 s on 8 vCPUs (AMD EPYC).", "single points in four functionals, with PBE0's charges and bond orders, in the DFT code (17 atoms): 104 s on 8 vCPUs (AMD EPYC).", "CCSD(T) in a triple-zeta basis, and MP2 in a quadruple-zeta one, in the DFT code (34 atoms): 106 s on one H200.", "CCSD(T) in a triple-zeta basis, and MP2 in a quadruple-zeta one, in the DFT code (17 atoms): 390 s on 16 vCPUs (AMD EPYC)."]}